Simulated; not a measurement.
{"material": "amorphous SiO₂/largely crystalline HfO₂ with an oxide layer of Ga, at 10.9×10¹⁴ cations/cm²", "family": "thinner and thicker dipole layers between amorphous silica and largely crystalline hafnia", "design": {"dopant": "Ga", "codopant": null, "share": 50, "cations": 12}, "added_cations_1e14_per_cm2": {"Ga": 10.88}, "method": "Learned potentials made this structure. NEP89 quenched the two films, and PET-MAD relaxed them, and then, with every mass set to 25 u, melted the middle of the stack at 5000 K, held it at 3200 K for 4.5 ps, cooled it to 1400 K in 9 ps and then to 100 K, and relaxed it. r²SCAN at 500 eV (PAW, Γ point, dipole correction) then relaxed it for up to 12 steps, towards 0.12 eV/Å. Atoms tagged 0 stayed where the potentials put them, and those tagged 2 moved as one body. The undoped stacks' and crystalline oxides' values were calculated beforehand in the DFT code, with the same PAW files. A threshold shift is the vacuum step of a blank, which is the same stack with a layer of HfO₂, less this stack's. The blank's layer has as many cations as this one. What HSE06 adds to the blank is taken from a blank with eight. No cell was tested for whether bonds still join the silica to the hafnia.", "check_against_measurements": "At this dose the method failed its check. With La, Al and Y, mean shifts from the blank were 0.37 V off, where predicting no shift gives 0.29, though the three came out in the measured order. From the stack with no layer, which wasn't the check's zero, they were 0.20 V off. The measured values were interpolated or scaled from other doses, and the other elements and quantities are unchecked at this one. No measured shift was compared for Ga.", "limits": "There is no silicon channel, gate metal or fixed charge, and the layer was put at the interface by hand. The potentials have no explicit long-range electrostatics. PET-MAD's energies favour large dipoles more than r²SCAN's do, so it probably exaggerates differences between layers. The slab's free faces can set its gap. The melt's height is fixed by an assumed volume for each oxide, which the added thickness mostly repeats.", "note": "This is one small glass. Its step scatters from glass to glass by 0.6 to 1.2 V, depending on the layer, so only the mean of many is a prediction. A state's shares are as the DFT code divides it among the atoms, and another division would give other shares.", "zero_of_the_shifts": "The blank only adds HfO₂ to HfO₂, which should shift nothing, yet its vacuum step lies 0.41 ± 0.05 V from that of the stack with no layer, for an unknown cause. So the zero of these shifts is unsure by about that much, and those from the blank were mostly more negative than the measured ones.", "threshold_shift_of_all_cells_V": {"mean": 0.132, "standard_error": 0.076, "cells": 128, "mean_from_the_stack_with_no_layer": 0.542}, "r2SCAN": {"vacuum_step_hafnia_less_silica_eV": -1.908, "slab_gap_eV": 3.761, "highest_filled_state_shares": {"O": 0.94, "Si": 0.0, "Hf": 0.0, "Ga": 0.05}, "lowest_empty_state_shares": {"O": 0.59, "Si": 0.03, "Hf": 0.08, "Ga": 0.3}, "threshold_shift_V": 0.569, "largest_force_left_eV_per_angstrom": 0.066, "dopants": {"Ga": {"effective_coordination_number": 3.9, "oxygen_bond_angstrom": 1.848, "share_of_its_oxygens_on_Si": 0.3, "share_of_its_oxygens_on_Hf": 0.5}}, "Si_O_Si_bridges": 43, "oxygens_on_one_Si": 10, "O_O_bonds": 0}, "structure_from_the_learned_potentials": {"cell_angstrom": [10.5, 10.5, 30.0], "elements": "O O O O O O O O O O Si O O Si O Si O Si Si Si O O Si O Si Si O O O O O O O O O Si Si Si Si O O O O Si Si Si Si O O O O O O Si O Si Si Si O Si Si O O O Si O O O O O O O Hf O O Hf O O O Hf Hf O Hf O Hf Hf Hf Hf O Hf O O Hf O O O Hf Hf Hf O O O O O O O O O O O O Hf Hf O Hf Hf O O O Hf O O Hf O O O O O Hf O O O O O O Hf O O Hf O O O O Hf O O Ga Ga O O O O Ga O O Ga O Ga O O Ga Ga Ga O Ga O O O O O Ga O Ga Ga", "tags": "000000101001100110010111001110000001011111110011010100101011101010111111111211222211112211212122112222211112221211221211111121212122122122112222111111111111111111111111111111", "positions_angstrom": [[5.554, 1.892, 6.438], [6.562, 4.452, 5.93], [10.26, 9.547, 7.876], [0.335, 1.472, 8.994], [4.855, 10.169, 7.803], [3.696, 0.195, 5.462], [10.257, 3.166, 11.329], [0.95, 10.071, 5.549], [0.983, 8.461, 12.891], [6.982, 8.707, 7.904], [5.445, 3.518, 6.732], [5.162, 9.456, 12.779], [4.404, 1.044, 11.594], [2.313, 3.588, 6.366], [0.058, 5.784, 8.141], [3.492, 7.5, 9.9], [0.895, 5.165, 12.785], [0.138, 5.9, 6.527], [1.889, 1.726, 8.598], [6.631, 8.851, 13.056], [4.656, 7.613, 8.708], [2.073, 7.147, 9.219], [3.785, 6.712, 15.761], [8.028, 3.814, 9.91], [2.177, 0.62, 5.922], [10.296, 10.442, 9.204], [8.245, 4.32, 12.523], [2.338, 2.967, 12.015], [8.033, 1.816, 11.651], [8.821, 9.131, 5.845], [3.919, 3.954, 6.275], [5.776, 3.847, 8.322], [0.394, 7.495, 6.177], [2.238, 0.575, 7.531], [6.264, 9.827, 5.662], [4.624, 9.946, 11.315], [7.304, 8.705, 6.29], [3.546, 2.337, 11.094], [0.821, 6.123, 9.552], [3.305, 1.977, 15.372], [8.857, 0.001, 9.943], [6.16, 5.564, 10.266], [3.588, 5.125, 15.859], [4.91, 5.116, 11.184], [7.601, 5.665, 6.372], [6.919, 4.729, 9.126], [8.604, 0.32, 11.527], [7.665, 9.688, 12.179], [7.612, 5.646, 7.995], [3.818, 6.29, 10.931], [9.173, 5.46, 5.926], [9.98, 0.145, 12.38], [2.057, 3.175, 7.914], [10.387, 9.056, 6.333], [0.824, 9.795, 10.374], [5.102, 0.3, 6.318], [5.886, 6.178, 13.721], [5.566, 8.991, 8.668], [1.445, 4.771, 10.231], [0.884, 9.927, 12.002], [8.638, 3.309, 11.349], [7.103, 7.134, 5.836], [3.446, 8.915, 10.776], [1.957, 2.213, 5.5], [1.098, 4.023, 11.655], [1.336, 4.87, 6.016], [5.754, 9.646, 10.154], [6.961, 5.592, 14.767], [4.488, 3.604, 10.779], [10.338, 6.834, 10.632], [2.893, 1.656, 9.804], [6.63, 7.275, 12.74], [3.321, 0.587, 16.963], [1.076, 4.567, 20.502], [8.259, 7.054, 20.891], [1.243, 7.241, 23.006], [6.705, 1.404, 18.778], [8.324, 4.451, 20.801], [8.243, 5.875, 24.481], [9.993, 4.576, 24.11], [4.745, 1.992, 23.009], [4.745, 5.872, 24.478], [9.887, 5.716, 20.383], [8.169, 1.607, 20.917], [1.153, 3.097, 19.12], [8.292, 8.119, 18.615], [6.491, 9.824, 24.108], [6.496, 4.579, 24.108], [8.649, 7.043, 16.717], [6.547, 0.075, 20.305], [6.492, 8.352, 22.716], [4.58, 2.564, 17.472], [1.242, 1.99, 23.01], [1.222, 7.045, 20.908], [1.242, 8.681, 24.531], [8.241, 0.623, 24.485], [4.492, 8.356, 18.604], [9.983, 0.414, 20.39], [9.991, 9.826, 24.109], [2.994, 3.101, 22.724], [9.993, 3.102, 22.722], [8.24, 8.681, 24.528], [4.746, 3.432, 24.535], [2.565, 1.515, 18.659], [7.495, 3.636, 17.478], [4.772, 6.636, 20.643], [9.714, 4.449, 18.637], [4.74, 0.622, 24.48], [9.993, 8.352, 22.718], [2.993, 8.353, 22.718], [10.162, 9.115, 15.413], [8.242, 7.24, 23.003], [2.848, 5.749, 20.42], [1.226, 9.732, 20.655], [4.742, 7.24, 23.004], [2.994, 4.576, 24.111], [1.308, 1.81, 20.871], [1.244, 5.871, 24.479], [4.583, 1.771, 20.76], [6.654, 5.754, 20.413], [10.111, 7.153, 18.943], [2.035, 10.374, 15.531], [1.209, 8.341, 19.219], [4.674, 7.224, 17.025], [8.244, 3.433, 24.535], [9.935, 1.959, 19.126], [9.99, 5.823, 22.523], [9.526, 1.576, 16.488], [8.243, 1.989, 23.01], [6.123, 3.934, 19.783], [1.242, 3.43, 24.538], [2.985, 0.574, 22.524], [4.584, 9.749, 20.347], [2.993, 5.825, 22.524], [9.989, 0.574, 22.525], [2.928, 0.421, 20.386], [4.742, 8.68, 24.532], [6.49, 0.574, 22.524], [8.14, 3.042, 19.373], [10.355, 9.732, 18.429], [1.24, 0.621, 24.483], [6.495, 5.824, 22.521], [6.496, 3.103, 22.721], [2.991, 9.827, 24.109], [6.498, 1.23, 15.574], [0.706, 2.598, 14.259], [0.133, 6.784, 12.422], [4.65, 2.974, 19.346], [1.427, 3.383, 17.081], [9.34, 6.803, 13.778], [8.027, 9.571, 17.126], [2.802, 7.085, 18.934], [1.403, 8.774, 14.8], [7.461, 6.192, 18.631], [8.405, 9.676, 20.187], [6.562, 10.031, 16.109], [6.41, 8.702, 19.149], [8.532, 5.223, 17.207], [5.257, 5.048, 12.754], [2.776, 9.563, 18.424], [8.759, 7.916, 15.14], [1.967, 1.366, 14.168], [10.472, 2.968, 15.841], [3.184, 4.091, 19.331], [3.159, 3.527, 16.375], [7.135, 8.923, 14.659], [4.94, 9.916, 17.08], [9.409, 4.49, 15.661], [4.689, 6.999, 14.439], [2.37, 7.508, 15.624], [8.605, 5.063, 14.098], [2.071, 0.235, 12.736], [6.431, 2.26, 17.003], [9.728, 10.363, 16.78]]}, "structure_after_r2SCAN": {"cell_angstrom": [10.5, 10.5, 30.0], "elements": "O O O O O O O O O O Si O O Si O Si O Si Si Si O O Si O Si Si O O O O O O O O O Si Si Si Si O O O O Si Si Si Si O O O O O O Si O Si Si Si O Si Si O O O Si O O O O O O O Hf O O Hf O O O Hf Hf O Hf O Hf Hf Hf Hf O Hf O O Hf O O O Hf Hf Hf O O O O O O O O O O O O Hf Hf O Hf Hf O O O Hf O O Hf O O O O O Hf O O O O O O Hf O O Hf O O O O Hf O O Ga Ga O O O O Ga O O Ga O Ga O O Ga Ga Ga O Ga O O O O O Ga O Ga Ga", "tags": "000000101001100110010111001110000001011111110011010100101011101010111111111211222211112211212122112222211112221211221211111121212122122122112222111111111111111111111111111111", "positions_angstrom": [[5.554, 1.892, 6.438], [6.562, 4.452, 5.93], [10.26, 9.547, 7.876], [0.335, 1.472, 8.994], [4.855, 10.169, 7.803], [3.696, 0.195, 5.462], [10.197, 3.141, 11.288], [0.95, 10.071, 5.549], [0.886, 8.422, 12.833], [6.982, 8.707, 7.904], [5.445, 3.518, 6.732], [5.068, 9.467, 12.735], [4.367, 1.061, 11.601], [2.313, 3.588, 6.366], [0.058, 5.784, 8.141], [3.47, 7.507, 9.866], [0.804, 5.14, 12.771], [0.138, 5.9, 6.527], [1.889, 1.726, 8.598], [6.519, 8.818, 12.933], [4.656, 7.613, 8.708], [2.054, 7.138, 9.194], [3.569, 6.675, 15.611], [8.012, 3.758, 9.846], [2.177, 0.62, 5.922], [10.296, 10.442, 9.204], [8.108, 4.272, 12.42], [2.272, 2.946, 12.01], [7.977, 1.764, 11.621], [8.821, 9.131, 5.845], [3.919, 3.954, 6.275], [5.776, 3.847, 8.322], [0.394, 7.495, 6.177], [2.238, 0.575, 7.531], [6.264, 9.827, 5.662], [4.553, 9.97, 11.272], [7.304, 8.705, 6.29], [3.499, 2.338, 11.089], [0.809, 6.121, 9.539], [3.066, 1.981, 15.168], [8.84, -0.011, 9.906], [6.154, 5.532, 10.283], [3.369, 5.087, 15.618], [4.853, 5.102, 11.138], [7.601, 5.665, 6.372], [6.919, 4.729, 9.126], [8.549, 0.271, 11.481], [7.611, 9.615, 12.094], [7.612, 5.646, 7.995], [3.795, 6.301, 10.898], [9.173, 5.46, 5.926], [9.921, 0.089, 12.338], [2.057, 3.175, 7.914], [10.387, 9.056, 6.333], [0.796, 9.738, 10.329], [5.102, 0.3, 6.318], [5.711, 6.19, 13.638], [5.566, 8.991, 8.668], [1.413, 4.767, 10.239], [0.818, 9.869, 11.941], [8.579, 3.251, 11.291], [7.103, 7.134, 5.836], [3.395, 8.928, 10.725], [1.957, 2.213, 5.5], [1.026, 4.003, 11.64], [1.336, 4.87, 6.016], [5.72, 9.659, 10.152], [6.804, 5.636, 14.681], [4.402, 3.609, 10.717], [10.295, 6.825, 10.59], [2.866, 1.618, 9.815], [6.461, 7.244, 12.615], [3.056, 0.597, 16.768], [0.728, 4.57, 20.254], [7.89, 7.042, 20.651], [0.88, 7.224, 22.761], [6.37, 1.381, 18.544], [7.962, 4.449, 20.572], [7.879, 5.859, 24.236], [9.63, 4.559, 23.865], [4.382, 1.975, 22.764], [4.382, 5.856, 24.233], [9.532, 5.71, 20.145], [7.814, 1.596, 20.674], [0.805, 3.095, 18.886], [7.942, 8.094, 18.405], [6.128, 9.808, 23.863], [6.132, 4.563, 23.864], [8.373, 7.034, 16.551], [6.221, 0.058, 20.08], [6.128, 8.335, 22.471], [4.267, 2.546, 17.265], [0.879, 1.973, 22.765], [0.875, 7.036, 20.675], [0.878, 8.664, 24.286], [7.878, 0.606, 24.24], [4.16, 8.332, 18.41], [9.649, 0.407, 20.143], [9.628, 9.81, 23.864], [2.631, 3.085, 22.479], [9.63, 3.085, 22.477], [7.877, 8.665, 24.283], [4.383, 3.416, 24.29], [2.236, 1.522, 18.436], [7.169, 3.605, 17.24], [4.41, 6.645, 20.421], [9.372, 4.446, 18.422], [4.376, 0.606, 24.235], [9.63, 8.335, 22.474], [2.63, 8.336, 22.473], [9.945, 9.073, 15.303], [7.879, 7.223, 22.758], [2.492, 5.745, 20.18], [0.894, 9.721, 20.457], [4.379, 7.224, 22.759], [2.631, 4.559, 23.866], [0.956, 1.804, 20.626], [0.88, 5.855, 24.234], [4.223, 1.781, 20.534], [6.288, 5.743, 20.171], [9.767, 7.186, 18.754], [1.749, 10.398, 15.399], [0.878, 8.352, 19.003], [4.437, 7.118, 16.909], [7.881, 3.416, 24.29], [9.587, 1.958, 18.888], [9.627, 5.807, 22.278], [9.211, 1.566, 16.232], [7.88, 1.973, 22.765], [5.77, 3.927, 19.546], [0.879, 3.413, 24.293], [2.622, 0.558, 22.279], [4.255, 9.76, 20.13], [2.63, 5.808, 22.279], [9.625, 0.557, 22.28], [2.586, 0.41, 20.152], [4.379, 8.664, 24.287], [6.127, 0.558, 22.279], [7.794, 3.039, 19.147], [10.073, 9.787, 18.236], [0.877, 0.605, 24.238], [6.131, 5.808, 22.276], [6.132, 3.086, 22.476], [2.628, 9.811, 23.864], [6.14, 1.176, 15.36], [0.453, 2.57, 14.059], [0.049, 6.747, 12.371], [4.3, 2.969, 19.119], [1.132, 3.392, 16.859], [9.178, 6.791, 13.633], [7.73, 9.59, 16.969], [2.446, 7.078, 18.699], [1.195, 8.772, 14.719], [7.123, 6.152, 18.4], [8.076, 9.668, 19.96], [6.269, 9.99, 15.925], [6.072, 8.668, 18.961], [8.185, 5.206, 16.985], [5.127, 5.003, 12.722], [2.468, 9.574, 18.235], [8.564, 7.885, 14.986], [1.759, 1.392, 13.969], [10.193, 2.944, 15.626], [2.848, 4.09, 19.111], [2.863, 3.522, 16.163], [6.968, 8.881, 14.535], [4.627, 9.845, 16.859], [9.171, 4.483, 15.507], [4.505, 7.018, 14.323], [2.166, 7.489, 15.501], [8.415, 5.08, 13.95], [2.009, 0.192, 12.633], [6.111, 2.226, 16.773], [9.432, 10.369, 16.586]]}, "run_times": ["melt and quench of 2 cells with the learned potential PET-MAD, 64 runs (174 atoms): 2,351 to 6,699 s each on 4 vCPUs (AMD EPYC, Intel Xeon).", "r²SCAN relaxation, 128 runs (174 atoms): 99 to 1,350 s each on 16 vCPUs (AMD EPYC, Intel Xeon).", "HSE06 single point, 4 runs (174 atoms): 418 to 975 s each on 16 vCPUs (AMD EPYC, Intel Xeon)."]}